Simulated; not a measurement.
{"formula": "Rb2SrPu2O7", "space_group": "I4/mmm", "property": "band gap", "method": {"name": "HSE06, without phonons or spin–orbit coupling", "program": "dft", "known_error": "We have no test on such magnets, and in our tests on four magnetic dioxides of actinides HSE06 missed the measured gap by 0.3 eV on average."}, "notes": ["HSE06 with spin–orbit coupling isn't set up here for magnets.", "Spin–orbit coupling, which is left out, splits a partly filled f shell, and may change this gap markedly.", "The remaining notes are on the crystal's structure and ground state.", "A partly filled 5f shell has several states in r²SCAN, and a calculation can end in one that is up to 0.1 eV per atom above the lowest, with another gap and another ranking of the magnetic orders.", "r²SCAN puts the filled 5f levels of plutonium too high and the empty ones too low, so the real gap may be much wider than r²SCAN's, as it was by 1.5 to 2 eV in our tests of three dioxides.", "r²SCAN can choose the wrong magnetic order, or give one to a crystal that really has none."], "caution": "The crystal's structure or ground state is in some doubt; see the notes after the results.", "values": {"band_gap_eV": 2.33, "gap_type": null, "least_direct_gap_eV": null, "band_gap_with_spin_orbit_eV": null}, "structure": {"cell": {"a": 4.32, "c": 22.43}, "sites": [["Rb", "4e", 0, 0, 0.191], ["Sr", "2a", 0, 0, 0], ["Pu", "4e", 0, 0, 0.4059], ["O", "2b", 0, 0, 0.5], ["O", "4e", 0, 0, 0.3179], ["O", "8g", 0, 0.5, 0.0828]], "relaxed_in": "r²SCAN", "starting_structure": "a calculated one from the Alexandria database"}, "ground_state": {"method": "r²SCAN", "program": "dft", "energy_above_hull_meV_per_atom": 25, "band_gap_eV": 0.92, "magnetic_order": "antiferromagnetic"}, "notes_on_the_results": {"notes": ["Whether the gap is direct is left open, since the calculated cell, of 24 atoms, is nearly 2 copies of a smaller one, whose bands it folds together.", "The remaining notes are on the crystal's structure and ground state.", "The ground state's moments on plutonium are the spins alone, without the orbital moments that spin–orbit coupling brings. The real moments on plutonium, and their order, may be quite different, or they may vanish.", "A distortion to a lower symmetry strains the crystal by up to 0.2% and shifts atoms by up to 0.03 Å, which is averaged out in the structure that is given."]}, "run_times": {"this_property": ["HSE06 single point with band energies, 2 runs (24 atoms, 25 k-points, bands at 5 k-points, spin-polarised): 13 to 41 min each on 16 vCPUs (Intel Xeon).", "PBEsol+U single point, 2 runs (24 atoms, 10 k-points, spin-polarised): 52 to 79 s each on 4 vCPUs (Intel Xeon).", "PBEsol+U search for the lowest filling of the orbitals (24 atoms, 10 k-points, spin-polarised, light settings): 2.8 min on 4 vCPUs (Intel Xeon).", "Together these used 15 vCPU-hours."]}}